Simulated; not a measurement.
{"formula": "CePt2Sn", "space_group": "P6_3/mmc", "property": "Mössbauer parameters", "of": {"nucleus": "119Sn"}, "method": {"name": "r²SCAN", "program": "dft", "known_error": "In our tests its isomer shifts missed 27 measured ones by 0.12 mm/s on average, and its splittings were typically a quarter off, and too large for tin(II)."}, "notes": ["The parameters are for atoms at rest. Velocities are for the γ ray of 23.87 keV. The splitting has the sign of eQVzz, for the excited level's tabulated quadrupole moment Q of −132 mb (Stone, IAEA, INDC(NDS)-0833, 2021).", "The hyperfine field rests on the calculated magnetic order, leaves out its orbital and dipolar parts, and isn't given as a value. At Sb in Pd₂MnSb it was 15% too large (Phys. Rev. C 13, OSTI 7362589).", "The isomer shift is against CaSnO₃ or SnO₂, from the density at the nucleus by a straight line that is fitted to the measured shifts of 27 sites. How well it ranks similar crystals hasn't been tested.", "Spin–orbit coupling is left out, which can move the gradients at and beside Ce, Pt and Sn. In our tests it moved some heavy elements' by next to nothing, and Bi's in Bi₂Se₃ by over half.", "The gradients are those of the magnetic state, whose order, uneven filling of the orbitals or slight distortion can give a site a gradient or an asymmetry that the structure's symmetry forbids.", "The remaining notes are on the crystal's structure and ground state.", "r²SCAN leaves the 4f electron of trivalent Ce at the Fermi level, which can make an insulator a metal. A partly filled 4f shell has several states in r²SCAN, and a calculation can end in one that is up to 0.1 eV per atom above the lowest.", "r²SCAN can give a metal moments that are too large, or that the real one lacks, and can choose the wrong order."], "caution": "The crystal's structure or ground state is in some doubt; see the notes after the results.", "values": {"sites": {"Sn": {"isomer_shift_mm_per_s": 1.59, "quadrupole_splitting_mm_per_s": -1.0, "Vzz_1e21_V_per_m2": 12.1, "asymmetry": 0, "Vzz_axis": "along c", "contact_hyperfine_field_T": null}}}, "structure": {"cell": {"a": 4.588, "c": 9.316}, "sites": [["Ce", "2c", "1/3", "2/3", 0.25], ["Pt", "4f", "1/3", "2/3", 0.5863], ["Sn", "2a", 0, 0, 0]], "relaxed_in": "r²SCAN", "starting_structure": "a calculated one from the Alexandria database"}, "ground_state": {"method": "r²SCAN", "program": "dft", "energy_above_hull_meV_per_atom": 11, "magnetic_order": "antiferromagnetic", "kind_of_order_is_decided_in_this_method": false}, "notes_on_the_results": {"notes": ["At Sn the calculation gives a contact hyperfine field of size 0.0 to 2.2 T.", "By Löwdin's projections, Sn's valence shell holds 1.38 s and 2.84 p electrons, of which the p orbital along the axis of Vzz holds 0.88 electrons, and the two across it 0.98 each on average. These counts move charge from anions to cations, so they compare only between sites with like neighbours, and to about 0.03 electron. In our tests an imbalance of under 0.2 electron followed the gradient poorly. In a few test crystals an s electron was worth about +3.6 mm/s of shift, and a p electron −0.4.", "The remaining notes are on the crystal's structure and ground state.", "The magnetic order is undecided, since the lowest states are too close to rank with confidence."]}, "run_times": {"this_property": ["r²SCAN single point with electric field gradients, 2 runs (16 atoms, spin-polarised): 3.2 min (288 k-points) and 10 min (784 k-points) on 16 vCPUs.", "r²SCAN single point (16 atoms, 288 k-points, spin-polarised): 2.1 min on 16 vCPUs (Intel Xeon).", "Together these used 4.1 vCPU-hours."]}}